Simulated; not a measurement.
{"material": "CuZn(110) on ScB₂(10−11) (aluminium diboride structure)", "family": "metal films on borides", "design": {"metal": "CuZn(110)", "substrate": "ScB2(10-11)"}, "interface": "CuZn(110) on ScB₂(10−11) (aluminium diboride structure)", "metal_structure": "caesium chloride", "model": "A clean film on a clean face, at 0 K. It is strained to a common cell with at least six of its atoms to a layer, and never to a smaller one or a multiple of that, even where the two lattices match, so it usually meets the face at many different sites. The work of adhesion is the work to part them, or twice the metal's surface energy if that is less. The contact angle follows from it by the Young–Dupré equation.", "method": "r²SCAN+rVV10 with PAW at 450 eV, in the DFT code. The learned potential PET-MAD searched for the face's reconstruction and the film's placing, and DFT relaxed the lowest that it found, with the ceramic's lower half held and the film's outer layers rigid. There is no dipole correction. Each material's crystal and surface energy, and an insulator's band edges, were calculated once beforehand, and aren't among this design's timed runs.", "check_against_measurements": {"summary": "The work of adhesion was compared with published wetting, mostly read at second hand (Samsonov 1973, Passerone 2006 and 2007, and others). Nearly all is of liquid drops, whose works were divided by 0.78, the median ratio of the liquids' measured tensions to the calculated surface energies. On 18 pairs, changes were 1.21 J/m² off, against 1.36 for predicting none. All 18 were calculated to wet fully, though 13 were measured at over 90°, perhaps on oxidised faces. Each value is then twice the metal's surface energy, whatever the substrate. With one disputed pair, Cu on TiB₂, the method is no better than predicting no change. The height is unchecked. Those pairs are all on TiB₂, ZrB₂ and HfB₂, so the other borides are unchecked, as are films of Sb, Bi and compounds.", "properties": {"work of adhesion": {"bar": "missed, with an error in a change of 1.21 J/m² where at most 0.45 was allowed, and 55% of signs right where 80% were needed", "least_change_taken_as_resolved": "1.3 J/m²"}}}, "warnings": ["The film is perfectly ordered, and none of its elements is let gather at a face. Its contact angle is only formal."], "work_of_adhesion_J_per_m2": 2.82, "work_to_part_J_per_m2": 2.82, "work_to_part_before_sides_relax_J_per_m2": 3.68, "work_to_part_by_PET_MAD_J_per_m2": 2.55, "given_back_as_sides_relax_J_per_m2": {"film": 0.65, "ceramic": 0.21}, "contact_angle_degrees": 42, "metal_surface_energy_J_per_m2": 1.61, "ceramic_surface_energy_mean_of_both_faces_J_per_m2": 2.68, "first_layer_above_highest_ceramic_atom_angstrom": 1.83, "first_layer_to_nearest_ceramic_atom": {"Cu–B": {"least_angstrom": 2.13, "mean_angstrom": 2.29, "film_atoms": 7, "film_atoms_near_the_least": 6, "near_means_within_angstrom": 0.35}, "Cu–Sc": {"least_angstrom": 2.68, "mean_angstrom": 2.79, "film_atoms": 7, "film_atoms_near_the_least": 7, "near_means_within_angstrom": 0.35}, "Zn–B": {"least_angstrom": 2.21, "mean_angstrom": 2.44, "film_atoms": 7, "film_atoms_near_the_least": 6, "near_means_within_angstrom": 0.35}, "Zn–Sc": {"least_angstrom": 2.7, "mean_angstrom": 2.82, "film_atoms": 7, "film_atoms_near_the_least": 7, "near_means_within_angstrom": 0.35}}, "in_the_top_angstrom_of_a_cell_of_the_bare_face": "2 B and 1 Sc", "area_angstrom2": 83.7, "film_principal_strains": [0.0493, -0.0455], "angle_as_laid_between_film_shortest_in_plane_bond_and_face_shortest_repeat_degrees": 14.4, "k_mesh": [3, 3, 1], "crystals": ["ScB₂ is indexed in P6/mmm, with a = 3.139 Å, c = 3.518 Å, as DFT relaxed it. It started from the Crystallography Open Database's entry 1510831, which PET-MAD relaxed first.", "CuZn is indexed in Pm-3m, with a = 2.906 Å, as DFT relaxed it. It started from the Crystallography Open Database's entry 9008814, which PET-MAD relaxed first."], "structure_relaxed_by_PET_MAD": {"cell_angstrom": [[-6.805, 5.921, 0.0], [-7.34, -5.921, 0.0], [0.0, 0.0, 26.193]], "elements": ["B", "B", "B", "B", "B", "B", "Sc", "Sc", "Sc", "Sc", "Sc", "Sc", "B", "B", "B", "B", "B", "B", "B", "B", "B", "B", "B", "B", "Sc", "Sc", "Sc", "Sc", "Sc", "Sc", "B", "B", "B", "B", "B", "B", "B", "B", "B", "B", "B", "B", "Sc", "Sc", "Sc", "Sc", "Sc", "Sc", "B", "B", "B", "B", "B", "B", "B", "B", "B", "B", "B", "B", "Sc", "Sc", "Sc", "Sc", "Sc", "Sc", "B", "B", "B", "B", "B", "B", "Zn", "Zn", "Zn", "Zn", "Zn", "Zn", "Zn", "Cu", "Cu", "Cu", "Cu", "Cu", "Cu", "Cu", "Zn", "Zn", "Zn", "Zn", "Zn", "Zn", "Zn", "Cu", "Cu", "Cu", "Cu", "Cu", "Cu", "Cu", "Zn", "Zn", "Zn", "Zn", "Zn", "Zn", "Zn", "Cu", "Cu", "Cu", "Cu", "Cu", "Cu", "Cu", "Zn", "Zn", "Zn", "Zn", "Zn", "Zn", "Zn", "Cu", "Cu", "Cu", "Cu", "Cu", "Cu", "Cu"], "positions_angstrom": [[-7.661, -2.703, 5.5], [-5.036, 3.217, 5.5], [-3.991, 0.257, 5.5], [-8.706, 0.257, 5.5], [-13.421, 0.257, 5.5], [-9.751, 3.217, 5.5], [-5.251, -1.853, 5.573], [-9.966, -1.853, 5.573], [-1.581, 1.108, 5.573], [-6.296, 1.108, 5.573], [-11.011, 1.108, 5.573], [-7.342, 4.068, 5.573], [-7.639, -1.031, 5.987], [-12.354, -1.031, 5.987], [-3.969, 1.929, 5.987], [-8.684, 1.929, 5.987], [-6.594, -3.991, 5.987], [-2.924, -1.031, 5.987], [-6.523, -0.637, 7.416], [-11.238, -0.637, 7.416], [-2.854, 2.323, 7.416], [-7.568, 2.323, 7.416], [-5.478, -3.598, 7.416], [-1.808, -0.637, 7.416], [-7.87, -2.778, 7.844], [-5.246, 3.142, 7.844], [-4.2, 0.182, 7.844], [-8.915, 0.182, 7.844], [-13.63, 0.182, 7.844], [-9.96, 3.142, 7.844], [-5.516, -1.948, 8.146], [-10.231, -1.948, 8.146], [-1.846, 1.013, 8.146], [-6.561, 1.013, 8.146], [-11.276, 1.013, 8.146], [-7.607, 3.973, 8.146], [-4.492, -1.586, 9.597], [-9.202, -1.586, 9.617], [-8.16, -4.543, 9.606], [-5.532, 1.375, 9.612], [-10.247, 1.377, 9.598], [-6.574, 4.336, 9.598], [-6.848, -0.754, 9.948], [-11.552, -0.749, 9.944], [-3.177, 2.209, 9.96], [-7.883, 2.212, 9.944], [-5.805, -3.706, 9.96], [-2.131, -0.748, 9.941], [-8.177, -2.89, 10.337], [-5.547, 3.035, 10.324], [-4.515, 0.066, 10.32], [-9.219, 0.075, 10.326], [-13.935, 0.076, 10.312], [-10.265, 3.034, 10.307], [-7.142, -2.521, 11.772], [-4.482, 3.408, 11.747], [-3.467, 0.433, 11.748], [-8.145, 0.453, 11.728], [-12.872, 0.452, 11.723], [-9.201, 3.405, 11.72], [-4.766, -1.709, 12.089], [-9.477, -1.686, 12.168], [-8.446, -4.661, 12.113], [-5.814, 1.269, 12.146], [-10.511, 1.318, 12.099], [-6.836, 4.259, 12.093], [-7.151, -0.865, 12.401], [-11.82, -0.808, 12.37], [-3.47, 2.089, 12.423], [-8.142, 2.15, 12.4], [-6.102, -3.823, 12.455], [-2.403, -0.864, 12.369], [-12.966, 4.95, 14.431], [-9.511, 3.378, 14.014], [-12.027, 7.318, 14.853], [-14.201, 2.333, 14.436], [-10.628, -0.07, 14.444], [-15.326, -0.444, 14.433], [-18.875, 3.655, 14.018], [-15.03, 6.472, 13.848], [-10.42, 5.885, 13.897], [-7.17, 2.791, 14.375], [-15.52, 4.305, 14.77], [-11.755, 2.478, 14.393], [-16.78, 2.222, 14.408], [-13.009, 0.261, 13.903], [-14.646, 5.569, 16.569], [-10.715, 3.693, 16.417], [-13.639, 7.957, 16.658], [-15.739, 2.798, 16.632], [-11.846, 1.137, 16.498], [-9.608, 6.284, 16.387], [-13.008, -1.376, 16.318], [-12.073, 5.757, 16.67], [-8.207, 4.111, 16.493], [-18.244, 2.558, 16.603], [-13.218, 3.355, 16.495], [-9.318, 1.642, 15.911], [-14.343, 0.7, 16.484], [-17.179, 4.917, 16.646], [-13.059, 4.731, 18.638], [-9.094, 3.04, 18.638], [-11.934, 7.269, 18.638], [-14.184, 2.194, 18.638], [-10.218, 0.502, 18.638], [-15.308, -0.343, 18.638], [-18.149, 3.886, 18.638], [-14.479, 6.846, 18.638], [-10.514, 5.154, 18.638], [-6.549, 3.463, 18.638], [-15.604, 4.309, 18.638], [-11.639, 2.617, 18.638], [-16.728, 1.771, 18.638], [-12.763, 0.08, 18.638], [-15.041, 5.577, 20.693], [-11.076, 3.886, 20.693], [-13.916, 8.115, 20.693], [-16.166, 3.04, 20.693], [-12.201, 1.348, 20.693], [-9.951, 6.423, 20.693], [-13.326, -1.189, 20.693], [-12.496, 6.0, 20.693], [-8.531, 4.309, 20.693], [-18.711, 2.617, 20.693], [-13.621, 3.463, 20.693], [-9.656, 1.771, 20.693], [-14.746, 0.925, 20.693], [-17.586, 5.154, 20.693]]}, "structure_relaxed_by_DFT": {"cell_angstrom": [[-6.805, 5.921, 0.0], [-7.34, -5.921, 0.0], [0.0, 0.0, 26.193]], "elements": ["B", "B", "B", "B", "B", "B", "Sc", "Sc", "Sc", "Sc", "Sc", "Sc", "B", "B", "B", "B", "B", "B", "B", "B", "B", "B", "B", "B", "Sc", "Sc", "Sc", "Sc", "Sc", "Sc", "B", "B", "B", "B", "B", "B", "B", "B", "B", "B", "B", "B", "Sc", "Sc", "Sc", "Sc", "Sc", "Sc", "B", "B", "B", "B", "B", "B", "B", "B", "B", "B", "B", "B", "Sc", "Sc", "Sc", "Sc", "Sc", "Sc", "B", "B", "B", "B", "B", "B", "Zn", "Zn", "Zn", "Zn", "Zn", "Zn", "Zn", "Cu", "Cu", "Cu", "Cu", "Cu", "Cu", "Cu", "Zn", "Zn", "Zn", "Zn", "Zn", "Zn", "Zn", "Cu", "Cu", "Cu", "Cu", "Cu", "Cu", "Cu", "Zn", "Zn", "Zn", "Zn", "Zn", "Zn", "Zn", "Cu", "Cu", "Cu", "Cu", "Cu", "Cu", "Cu", "Zn", "Zn", "Zn", "Zn", "Zn", "Zn", "Zn", "Cu", "Cu", "Cu", "Cu", "Cu", "Cu", "Cu"], "positions_angstrom": [[-7.661, -2.703, 5.5], [-5.036, 3.217, 5.5], [-3.991, 0.257, 5.5], [-8.706, 0.257, 5.5], [-13.421, 0.257, 5.5], [-9.751, 3.217, 5.5], [-5.251, -1.853, 5.573], [-9.966, -1.853, 5.573], [-1.581, 1.108, 5.573], [-6.296, 1.108, 5.573], [-11.011, 1.108, 5.573], [-7.342, 4.068, 5.573], [-7.639, -1.031, 5.987], [-12.354, -1.031, 5.987], [-3.969, 1.929, 5.987], [-8.684, 1.929, 5.987], [-6.594, -3.991, 5.987], [-2.924, -1.031, 5.987], [-6.523, -0.637, 7.416], [-11.238, -0.637, 7.416], [-2.854, 2.323, 7.416], [-7.568, 2.323, 7.416], [-5.478, -3.598, 7.416], [-1.808, -0.637, 7.416], [-7.87, -2.778, 7.844], [-5.246, 3.142, 7.844], [-4.2, 0.182, 7.844], [-8.915, 0.182, 7.844], [-13.63, 0.182, 7.844], [-9.96, 3.142, 7.844], [-5.516, -1.948, 8.146], [-10.231, -1.948, 8.146], [-1.846, 1.013, 8.146], [-6.561, 1.013, 8.146], [-11.276, 1.013, 8.146], [-7.607, 3.973, 8.146], [-4.483, -1.583, 9.581], [-9.19, -1.581, 9.602], [-8.15, -4.542, 9.59], [-5.521, 1.38, 9.599], [-10.236, 1.38, 9.585], [-6.564, 4.34, 9.587], [-6.831, -0.751, 9.94], [-11.536, -0.747, 9.936], [-3.16, 2.21, 9.937], [-7.87, 2.217, 9.926], [-5.793, -3.708, 9.944], [-2.114, -0.749, 9.933], [-8.166, -2.889, 10.323], [-5.531, 3.041, 10.31], [-4.502, 0.071, 10.308], [-9.202, 0.084, 10.31], [-13.917, 0.081, 10.298], [-10.254, 3.039, 10.292], [-7.095, -2.514, 11.741], [-4.443, 3.417, 11.702], [-3.437, 0.446, 11.716], [-8.11, 0.475, 11.7], [-12.84, 0.463, 11.702], [-9.171, 3.419, 11.687], [-4.733, -1.698, 12.076], [-9.444, -1.685, 12.144], [-8.422, -4.65, 12.093], [-5.786, 1.268, 12.137], [-10.481, 1.324, 12.081], [-6.806, 4.269, 12.077], [-7.12, -0.85, 12.375], [-11.789, -0.801, 12.347], [-3.424, 2.106, 12.361], [-8.115, 2.158, 12.357], [-6.062, -3.814, 12.416], [-2.372, -0.846, 12.343], [-12.949, 4.999, 14.394], [-9.46, 3.37, 13.962], [-11.987, 7.322, 14.818], [-14.156, 2.345, 14.395], [-10.641, -0.107, 14.371], [-15.325, -0.418, 14.38], [-18.828, 3.622, 13.961], [-15.061, 6.492, 13.829], [-10.389, 5.906, 13.883], [-7.135, 2.77, 14.297], [-15.467, 4.32, 14.706], [-11.716, 2.478, 14.3], [-16.724, 2.241, 14.335], [-13.009, 0.256, 13.885], [-14.641, 5.627, 16.483], [-10.721, 3.737, 16.296], [-13.634, 7.996, 16.583], [-15.732, 2.828, 16.557], [-11.871, 1.174, 16.415], [-9.604, 6.339, 16.348], [-13.051, -1.338, 16.167], [-12.062, 5.785, 16.602], [-8.235, 4.115, 16.41], [-18.239, 2.654, 16.501], [-13.221, 3.405, 16.419], [-9.37, 1.646, 15.882], [-14.354, 0.732, 16.414], [-17.154, 4.971, 16.568], [-13.064, 4.766, 18.533], [-9.099, 3.074, 18.533], [-11.939, 7.303, 18.533], [-14.189, 2.228, 18.533], [-10.224, 0.536, 18.533], [-15.314, -0.309, 18.533], [-18.154, 3.92, 18.533], [-14.484, 6.88, 18.533], [-10.519, 5.188, 18.533], [-6.554, 3.497, 18.533], [-15.609, 4.343, 18.533], [-11.644, 2.651, 18.533], [-16.734, 1.805, 18.533], [-12.769, 0.114, 18.533], [-15.047, 5.611, 20.588], [-11.082, 3.92, 20.588], [-13.922, 8.149, 20.588], [-16.172, 3.074, 20.588], [-12.206, 1.382, 20.588], [-9.957, 6.457, 20.588], [-13.331, -1.155, 20.588], [-12.502, 6.034, 20.588], [-8.537, 4.343, 20.588], [-18.716, 2.651, 20.588], [-13.627, 3.497, 20.588], [-9.662, 1.805, 20.588], [-14.752, 0.96, 20.588], [-17.592, 5.188, 20.588]]}, "run_times": ["search of a film's placings with PET-MAD (128 atoms): 149 s on 16 vCPUs (AMD EPYC).", "r²SCAN+rVV10 relaxation of a slab, 5 runs (56 to 128 atoms): 57 to 765 s each on 16 vCPUs (AMD EPYC, Intel Xeon)."]}